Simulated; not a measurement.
{"formula": "LiCuPaTe3", "space_group": "Cmcm", "property": "orbital make-up of the electronic states", "method": {"name": "r²SCAN+rVV10, with Löwdin's projections of the states", "program": "our DFT code", "known_error": "In our tests on 61 crystals, our DFT code and VASP agreed within 0.05 eV on a centre and 1 point on a share nine times in ten, but another choice of orbitals often changes a share by 10 to 60% of itself, and typically moves a centre by 0.1 eV, or by 0.3 for an early metal's d and 0.7 for a metal's p."}, "notes": ["Our DFT code projects the states on free atoms' orbitals, made orthogonal by Löwdin's method, and our own script averages over energy, so counts and shares are approximate.", "A shell's centre is the mean energy of the middle 80% of its filled states, over all its element's atoms, and its marks are the means around their 10% and 90% points. Its count includes its share of the bonds, so a formally empty shell has one too.", "Energies are from the valence-band top, and states are counted down to −12 eV, or −17 for Pa 6d, Te 5s and Te 5p. A shell may have gaps between its marks, so its centre is a mean and needn't be a level. Weight in a distant band can pull a mark far out, and the centre too.", "In reality the 5f states of Pa are much changed by spin–orbit coupling and by correlation, which are left out, so their figures are only a rough guide.", "The shares of the highest filled and the lowest empty state are means over any states that are degenerate with them. Those within 0.3 eV can differ, since a flatter band nearby can outweigh that state.", "The rest of the states lies in shells that aren't named, such as most elements' outer s, or in no orbital, as between the atoms. Most metals' empty p shells aren't projected on, so their neighbours' counts and shares take in part of that weight.", "The d shell of Pa is wide enough to take in part of the neighbours' states, so its weight in the filled states can be too high.", "These states are calculated without spin–orbit coupling, which would split Te 5p, and could mix or swap the make-up of the band edges.", "The remaining notes are on the crystal's structure and ground state.", "Few compounds of Pa have been made, so a missing competing phase is likelier than usual.", "A partly filled 5f shell has several states in r²SCAN, and a calculation can end in one that is up to 0.1 eV per atom above the lowest, with another gap and another ranking of the magnetic orders.", "The ground state's band edges weren't searched for again with spin–orbit coupling, so its gap with that may be too wide. The ground state's two gaps alone don't show whether spin–orbit coupling has inverted the bands.", "r²SCAN+rVV10 can choose the wrong magnetic order, or give one to a crystal that really has none."], "caution": "The crystal's structure or ground state is in some doubt; see the notes after the results.", "structure": {"cell": {"a": 4.088, "b": 14.542, "c": 11.256}, "sites": [["Li", "4c", 0, 0.1839, 0.25], ["Cu", "4c", 0, 0.5283, 0.25], ["Pa", "4a", 0, 0, 0], ["Te", "4c", 0, 0.9155, 0.25], ["Te", "8f", 0, 0.3542, 0.5747]], "relaxed_in": "r²SCAN+rVV10", "starting_structure": "a calculated one from the Open Quantum Materials Database"}, "values": {"filled_shells": {"Cu 3d": {"electrons_per_atom": 9.8, "centre_eV": -3.27, "lower_mark_eV": -4.2, "upper_mark_eV": -2.0}, "Pa 6d": {"electrons_per_atom": 2.9, "centre_eV": null, "lower_mark_eV": null, "upper_mark_eV": -1.2}, "Pa 5f": {"electrons_per_atom": 1.8, "centre_eV": -1.37, "lower_mark_eV": -3.5, "upper_mark_eV": -0.4}, "Te 5s": {"electrons_per_atom": 1.7, "centre_eV": -11.58, "lower_mark_eV": -12.1, "upper_mark_eV": -8.8}, "Te 5p": {"electrons_per_atom": 4.4, "centre_eV": -3.18, "lower_mark_eV": -4.9, "upper_mark_eV": -1.5}}, "shares_within_0.3_eV_of_the_valence_band_top_percent": {"Pa 6d": 53, "Pa 5f": 26, "Te 5p": 14, "Cu 3d": 2, "Te 5s": 1, "the rest": 4}, "shares_within_0.3_eV_of_the_conduction_band_bottom_percent": {"Pa 5f": 89, "Te 5p": 4, "Pa 6d": 3, "Cu 3d": 1, "the rest": 3}, "shares_of_the_highest_filled_state_percent": {"Pa 6d": 71, "Te 5p": 18, "Pa 5f": 3, "Cu 3d": 2, "Te 5s": 1, "the rest": 5}, "shares_of_the_lowest_empty_state_percent": {"Pa 5f": 87, "Pa 6d": 6, "Te 5p": 3, "Cu 3d": 1, "Te 5s": 1, "the rest": 4}}, "ground_state": {"method": "r²SCAN+rVV10", "program": "our DFT code", "energy_above_hull_meV_per_atom": 41, "magnetic_order": "antiferromagnetic"}, "notes_on_the_results": {"notes": ["Part of Pa 6d lies far down, among the s bands, which pull its lower mark down to −10.7 eV, and can pull its centre too, which comes out at −3.95 eV, so neither is given as a value.", "The remaining notes are on the crystal's structure and ground state.", "The ground state's moments on protactinium are the spins alone, without the orbital moments that spin–orbit coupling brings. The real moments on protactinium, and their order, may be quite different, or they may vanish.", "In r²SCAN+rVV10, a gap as narrow as this crystal's is often half the real one, or less."]}, "run_times": {"this_property": ["Our DFT code, r²SCAN+rVV10 single point with density of states (24 atoms, 63 k-points, 280-point k-mesh for the density of states, spin-polarised): 3.9 min on 16 vCPUs (Intel Xeon)."]}}